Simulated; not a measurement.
{"formula": "ZnGa2S4", "space_group": "I-4", "property": "relaxed structure and ground state", "method": {"name": "optB88-vdW", "program": "VASP 6.6.1", "in_general": "The crystal is relaxed with density functional theory in VASP, a plane-wave PAW code, using optB88-vdW, a nonlocal van der Waals functional, with spin. DFT starts from a learned potential's guess (PET-MAD or PET-OMat) where that lies near the starting structure, and from the starting structure too where the guess goes far. A few collinear magnetic orders are tried wherever a moment survives, and the relaxation keeps the starting symmetry unless such an order lowers it. All this is at 0 K, for perfectly ordered crystals, without zero-point energy, spin–orbit coupling or a Hubbard U. VASP gives the energies, forces and stresses, and our own optimiser moves the atoms and the cell, with the stress corrected for the finite cutoff."}, "structure": {"cell": {"a": 5.324, "c": 10.457}, "sites": [["Zn", "2a", 0, 0, 0], ["Ga", "2b", 0, 0, 0.5], ["Ga", "2c", 0, 0.5, 0.25], ["S", "8g", 0.2363, 0.2561, 0.6322]], "relaxed_in": "optB88-vdW", "starting_structure": "a calculated one from the Materials Project", "before_relaxation": {"space_group": "I-4", "cell": {"a": 5.309, "c": 10.415}, "sites": [["Zn", "2a", 0, 0, 0], ["Ga", "2b", 0, 0, 0.5], ["Ga", "2c", 0, 0.5, 0.25], ["S", "8g", 0.2409, 0.2506, 0.6301]]}}, "values": {"volume_Å3_per_atom": 21.17, "density_g_per_cm3": 3.73, "formation_energy_eV_per_atom": -0.802, "band_gap_eV": 2.19, "least_direct_gap_eV": 2.19, "magnetic_order": "none"}, "notes_on_the_results": {"notes": ["Relaxed ZnGa₂S₄: space group I-4, 7 atoms in the primitive cell, 21.17 Å³ per atom, 3.73 g/cm³", "Neighbours: Zn has 4 S at 2.36 Å [ZnS₄ tetrahedron]. Ga1 has 4 S at 2.31 Å [GaS₄ tetrahedron]. Ga2 has 4 S at 2.31 Å [GaS₄ tetrahedron, angles 106 to 116°]. S has 2 Ga at 2.31 Å and 1 Zn at 2.36 Å. The shortest Zn–Ga distance is 3.73 Å and Ga–Ga 3.73 Å.", "Formation energy: −0.802 eV per atom, from hcp Zn (space group P6_3/mmc), α-Ga (space group Cmce) and orthorhombic S₈ (space group Fddd).", "Magnetism: no moments survive from a start with parallel spins.", "Band gap (optB88-vdW): 2.19 eV, direct, at Γ."]}, "run_times": {"this_calculation": ["VASP, optB88-vdW single point, 2 runs (7 atoms): 25 s (32 k-points, spin-polarised, light settings) and 32 s (128 k-points) on 16 vCPUs (AMD EPYC).", "The learned potential PET-OMat, finite-difference Hessian to precondition DFT's relaxation (7 atoms): 14 s on 4 vCPUs (AMD EPYC).", "VASP, optB88-vdW relaxation (7 atoms, 32 k-points, 3 steps): 50 s on 16 vCPUs (Intel Xeon).", "VASP, optB88-vdW single point with band energies (7 atoms, 75 k-points, bands at 108 k-points): 54 s on 16 vCPUs (AMD EPYC).", "Together these used 44 vCPU-minutes."]}}